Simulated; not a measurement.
{"formula": "Nb4SiSb2", "space_group": "I4/mcm", "property": "relaxed structure and formation energy", "method": {"name": "r²SCAN", "program": "dft", "known_error": "On compounds other than oxides and halides in our tests, it missed measured formation enthalpies by 0.06 eV per atom and volumes by 1.6% on average. Its competing phases and elements may have used any of our builds. Put on one zero, their energies agreed within 0.13 meV per atom in nine of ten, but about one magnetic run in fifty ended in another state."}, "notes": ["A learned potential took the relaxation's first steps, and DFT finished it. No distortion of lower symmetry was looked for, except any that an order of spins or orbitals brings, so the crystal may be unstable against one.", "The values with spin–orbit coupling rest on a further run, with no atom moved. All the others leave it out.", "The hull is built from a list of measured and predicted phases of these elements, in the same method. Most of those were relaxed by a learned potential and then loosely by DFT, which in a few left the potential's cell as it was.", "In our tests the cohesive energies of 22 transition metals missed by 0.4 eV per atom on average, and a compound carries its elements' errors in proportion.", "The states at the Fermi level are averaged over about 0.1 eV.", "The formation energy is relative to bcc Nb, diamond Si and rhombohedral Sb.", "Our list of phases has no other structure of this formula, so none was compared."], "structure": {"cell": {"a": 10.449, "c": 4.921}, "sites": [["Nb", "16k", 0.0842, 0.205, 0], ["Si", "4a", 0, 0, 0.25], ["Sb", "8h", 0.1423, 0.6423, 0]], "relaxed_in": "r²SCAN", "before_relaxation": {"source": "a calculated one, made by putting other elements into a structure from the Materials Project or the Crystallography Open Database and relaxing it with the learned potential PET-OMat", "space_group": "I4/mcm", "cell": {"a": 10.514, "c": 4.931}, "sites": [["Nb", "16k", 0.0841, 0.2051, 0], ["Si", "4a", 0, 0, 0.25], ["Sb", "8h", 0.1416, 0.6416, 0]]}}, "values": {"formation_energy_eV_per_atom": -0.528, "energy_above_hull_meV_per_atom": 0, "cohesive_energy_eV_per_atom": 5.6, "band_gap_eV": 0.0, "states_at_fermi_level_per_eV_per_atom": 0.6, "unenhanced_sommerfeld_coefficient_mJ_per_K2_per_mol_of_atoms": 1.41, "density_g_per_cm3": 7.95, "volume_Å3_per_atom": 19.19, "magnetic_order": "none", "formation_energy_with_spin_orbit_eV_per_atom": -0.529, "band_gap_with_spin_orbit_eV": 0.0, "states_at_fermi_level_with_spin_orbit_per_eV_per_atom": 0.6, "dimensions_of_bonding": 3, "is_polar": false, "nearest_neighbours_Å": {"Si–Si": 2.46, "Nb–Si": 2.62, "Nb–Sb": 2.85}, "neighbours": {"Nb": "2 Si at 2.62 Å, 4 Sb (1 at 2.85, 1 at 2.93 and 2 at 2.99 Å) and 7 Nb at 3.03 to 3.28 Å", "Si": "2 Si at 2.46 Å and 8 Nb at 2.62 Å", "Sb": "8 Nb (2 at 2.85, 2 at 2.93 and 4 at 2.99 Å)"}, "shortest_distances_of_other_pairs_Å": {"Sb–Sb": 3.86}, "lowest_mixture_of_other_formulas": [{"formula": "Nb5Sb4", "space_group": "I4/m", "share_of_atoms": 0.571, "formation_energy_eV_per_atom": -0.367, "structure_is_from": "the Materials Project"}, {"formula": "Nb5Si3", "space_group": "I4/mcm", "share_of_atoms": 0.381, "formation_energy_eV_per_atom": -0.738, "structure_is_from": "the Materials Project"}, {"formula": "NbSb2", "space_group": "C2/m", "share_of_atoms": 0.048, "formation_energy_eV_per_atom": -0.319, "structure_is_from": "the Materials Project"}], "energy_above_that_mixture_meV_per_atom": -22}, "notes_on_the_results": {"notes": ["The relaxed crystal is itself among the listed phases, one built by analogy with a form of V₄SiSb₂.", "No lower state came from starting with parallel or opposed spins."]}, "run_times": {"relaxation_and_ground_state": ["The learned potential PET-MAD, first guess at the structure, which DFT may not use (14 atoms): 15 s on 4 vCPUs (AMD EPYC).", "r²SCAN single point, 6 runs (14 atoms): from 11 s (160 k-points, light settings) to 22 s (160 k-points, spin-polarised, light settings) on 4 vCPUs (AMD EPYC), summing to 1.8 min.", "r²SCAN single point, 5 runs (spin-polarised, light settings): from 8 s (14 atoms, 160 k-points) to 12 s (28 atoms, 80 k-points) on 16 vCPUs (AMD EPYC), summing to 55 s.", "r²SCAN relaxation (14 atoms, 160 k-points, 5 steps): 9 s on 16 vCPUs (AMD EPYC).", "r²SCAN single point with band energies (14 atoms, 160 k-points, bands at 129 k-points): 12 s on 16 vCPUs (AMD EPYC).", "r²SCAN single point with density of states (14 atoms, 81 k-points, 648-point k-mesh for the density of states): 10 s on 16 vCPUs (AMD EPYC).", "r²SCAN+SOC single point with density of states (14 atoms, 81 k-points, 648-point k-mesh for the density of states): 28 s on 16 vCPUs (AMD EPYC).", "Together these used 39 vCPU-minutes."]}}